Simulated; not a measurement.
{"formula": "BPN3H9", "space_group": "P2_1/c", "property": "refractive index and optical absorption", "method": {"name": "r²SCAN+rVV10 by independent particles, moved to HSE06's gap, without excitons, local fields, phonons or spin–orbit coupling", "program": "dft", "known_error": "In our tests on three crystals of molecules or rare-gas atoms the refractive index was 6 to 9% too high, partly because their relaxed cells are denser than the measured ones."}, "notes": ["The onsets rest on HSE06's gap, which is too narrow in such crystals, and leave out excitons, which lower a real edge and so take back much of that error, or reverse it. In our two tests, that gap lay 0.3 and 0.4 eV above the measured edge of absorption.", "The remaining notes are on the crystal's structure and ground state.", "In a crystal of molecules, the gap in r²SCAN+rVV10 was typically 35 to 45% narrower than by G₀W₀ in our tests."], "values": {"refractive_index_at_long_wavelengths": 1.62, "electronic_permittivity": 2.62, "refractive_index_at_589_nm": 1.64, "refractive_index_at_589_nm_by_polarisation": {"at 25° from a": 1.61, "along b": 1.64, "at 35° from c": 1.66}, "birefringence_at_long_wavelengths": 0.05, "birefringence_at_589_nm": 0.053, "abbe_number": 51, "onset_of_direct_absorption_at_1_per_μm_eV": 6.8, "onset_above_band_gap_eV": 0.18, "onset_of_direct_absorption_at_10_per_μm_eV": 7.4, "direct_absorption_at_589_nm_per_μm": 0, "efficiency_of_an_ideal_solar_cell_0.5_μm_thick_by_direct_absorption_percent": 0.0}, "structure": {"cell": {"a": 9.066, "b": 9.203, "c": 5.987, "beta": 100.39}, "sites": [["B", "4e", 0.2297, 0.0369, 0.0546], ["P", "4e", 0.2453, 0.5489, 0.8456], ["N", "4e", 0.0891, 0.6395, 0.8572], ["N", "4e", 0.2971, 0.083, 0.5333], ["N", "4e", 0.3717, 0.6737, 0.9492], ["H", "4e", -0.0076, 0.5956, 0.7724], ["H", "4e", 0.0785, 0.6908, 1.0037], ["H", "4e", 0.1425, 0.1376, 0.0565], ["H", "4e", 0.18, 0.5524, 0.412], ["H", "4e", 0.2522, 0.1828, 0.4936], ["H", "4e", 0.3015, 0.0593, 0.7004], ["H", "4e", 0.3547, 0.0792, 0.0397], ["H", "4e", 0.359, 0.7325, 0.3584], ["H", "4e", 0.4802, 0.6388, 0.9645]], "relaxed_in": "r²SCAN+rVV10", "starting_structure": "a measured one from the Crystallography Open Database"}, "ground_state": {"method": "r²SCAN+rVV10", "program": "dft", "energy_above_hull_meV_per_atom": 88, "magnetic_order": "none"}, "notes_on_the_results": {"notes": ["Every transition is moved up by 1.04 eV, which makes the least direct gap 6.63 eV, as in HSE06. That is also its band gap, to within 0.02 eV.", "The transition across r²SCAN+rVV10's least direct gap, at Γ, is forbidden or nearly so: its Kane energy 2|p|²/m is under 0.01 eV. The first transition at that point whose mean Kane energy is 1 eV or more lies 0.11 eV higher.", "Some polarisation reaches 1 per μm at 6.74 eV, and at 7.14 eV all of them do, a spread of 0.40 eV. The first polarisation lies at 4° from c and the last along b, 90° apart.", "Up to 14 eV, the mean ε₂, smoothed by 0.1 eV, has a peak of 4.0 at 9.9 eV.", "The remaining notes are on the crystal's structure and ground state.", "Its volume ends 10% smaller than in the measured structure from which it began. The calculation leaves out thermal and zero-point expansion."]}, "run_times": {"this_property": ["HSE06 single point with band energies (56 atoms, 12 k-points, bands at 7 k-points): 18 s on 16 vCPUs (AMD EPYC).", "r²SCAN+rVV10 single point with independent-particle optics (56 atoms, 36 k-points, 197 bands, k·p interpolation between the k-points): 42 s on 16 vCPUs (AMD EPYC).", "r²SCAN+rVV10 single point with independent-particle optics (56 atoms, 36 k-points, 1 k-point for the optics, 93 empty bands): 18 s on 16 vCPUs (AMD EPYC).", "Together these used 21 vCPU-minutes."]}}